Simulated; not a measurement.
{"formula": "C13H13NO2S", "space_group": "P-1", "property": "orbital make-up of the electronic states", "method": {"name": "r²SCAN+rVV10, with Löwdin's projections of the states", "program": "our DFT code", "known_error": "In our tests on 61 crystals, our DFT code and VASP agreed within 0.05 eV on a centre and 1 point on a share nine times in ten, but another choice of orbitals often changes a share by 10 to 60% of itself, and typically moves a centre by 0.1 eV, or by 0.3 for an early metal's d and 0.7 for a metal's p."}, "notes": ["Our DFT code projects the states on free atoms' orbitals, made orthogonal by Löwdin's method, and our own script averages over energy, so counts and shares are approximate.", "A shell's centre is the mean energy of the middle 80% of its filled states, over all its element's atoms, and its marks are the means around their 10% and 90% points. Its count includes its share of the bonds, so a formally empty shell has one too.", "Energies are from the valence-band top, and states are counted down to −12 eV. A shell may have gaps between its marks, so its centre is a mean and needn't be a level. Weight in a distant band can pull a mark far out, and the centre too.", "The shares of the highest filled and the lowest empty state are means over any states that are degenerate with them. Those within 0.3 eV can differ, since a flatter band nearby can outweigh that state.", "The rest of the states lies in shells that aren't named, such as most elements' outer s, or in no orbital, as between the atoms.", "The remaining notes are on the crystal's structure and ground state.", "In a crystal of molecules, the gap in r²SCAN+rVV10 was typically 35 to 45% narrower than by G₀W₀ in our tests."], "caution": "Some of these results are doubtful; see the notes after them.", "values": {"filled_shells": {"C 2p": {"electrons_per_atom": 2.7, "centre_eV": -5.6, "lower_mark_eV": -9.7, "upper_mark_eV": -1.9}, "H 1s": {"electrons_per_atom": 0.7, "centre_eV": -5.82, "lower_mark_eV": -9.6, "upper_mark_eV": -3.6}, "O 2p": {"electrons_per_atom": 4.5, "centre_eV": -4.54, "lower_mark_eV": -8.8, "upper_mark_eV": -1.6}, "N 2p": {"electrons_per_atom": 3.1, "centre_eV": -6.21, "lower_mark_eV": -10.9, "upper_mark_eV": -1.4}, "S 3p": {"electrons_per_atom": 3.9, "centre_eV": -3.93, "lower_mark_eV": -8.1, "upper_mark_eV": -1.4}}, "shares_within_0.3_eV_of_the_valence_band_top_percent": {"C 2p": 67, "O 2p": 20, "N 2p": 6, "S 3p": 4, "H 1s": 1, "the rest": 2}, "shares_within_0.3_eV_of_the_conduction_band_bottom_percent": {"C 2p": 87, "S 3p": 3, "H 1s": 2, "O 2p": 1, "N 2p": 1, "the rest": 7}, "shares_of_the_highest_filled_state_percent": {"C 2p": 70, "O 2p": 20, "S 3p": 4, "N 2p": 4, "H 1s": 1, "the rest": 2}, "shares_of_the_lowest_empty_state_percent": {"C 2p": 89, "S 3p": 2, "H 1s": 1, "O 2p": 1, "the rest": 6}}, "structure": {"cell": {"a": 7.158, "b": 8.218, "c": 10.271, "alpha": 104.56, "beta": 99.14, "gamma": 93.18}, "sites": [["C", "2i", 0.0662, 0.1785, 0.3538], ["C", "2i", 0.1769, 0.7668, 0.971], ["C", "2i", 0.1792, 0.8118, 0.1111], ["C", "2i", 0.193, 0.9136, 0.3924], ["C", "2i", 0.2059, 0.7509, 0.3338], ["C", "2i", 0.1992, 0.0444, 0.3139], ["C", "2i", 0.2154, 0.6042, 0.9099], ["C", "2i", 0.2151, 0.6955, 0.1898], ["C", "2i", 0.2512, 0.4867, 0.9866], ["C", "2i", 0.2506, 0.5319, 0.126], ["C", "2i", 0.2793, 0.3165, 0.7727], ["C", "2i", 0.3179, 0.1884, 0.9661], ["C", "2i", 0.4032, 0.1239, 0.335], ["H", "2i", 0.0812, 0.8776, 0.6705], ["H", "2i", 0.0807, 0.2754, 0.2993], ["H", "2i", 0.1022, 0.2375, 0.4636], ["H", "2i", 0.1439, 0.8576, 0.9127], ["H", "2i", 0.19, 0.9609, 0.5002], ["H", "2i", 0.196, 0.1551, 1.0092], ["H", "2i", 0.2095, 0.6576, 0.3923], ["H", "2i", 0.2764, 0.4415, 0.1861], ["H", "2i", 0.3407, 0.0826, 0.8842], ["H", "2i", 0.41, 0.2205, 0.279], ["H", "2i", 0.4446, 0.2202, 0.0457], ["H", "2i", 0.4529, 0.1829, 0.4438], ["H", "2i", 0.497, 0.0275, 0.3017], ["O", "2i", 0.1311, 0.9685, 0.1675], ["O", "2i", 0.304, 0.1923, 0.6862], ["N", "2i", 0.2836, 0.3301, 0.9086], ["S", "2i", 0.2299, 0.5155, 0.7395]], "relaxed_in": "r²SCAN+rVV10", "starting_structure": "a measured one from the Crystallography Open Database"}, "ground_state": {"method": "r²SCAN+rVV10", "program": "our DFT code", "energy_above_hull_meV_per_atom": 177, "magnetic_order": "none"}, "notes_on_the_results": {"notes": ["What a shell has below the lowest energy that is counted, as in the 2s bands of N, O and F, is left out, so its count can be short. That limit may run through a band here, so the marks and centres of N 2p may depend on it.", "The remaining notes are on the crystal's structure and ground state.", "Its volume ends 7% smaller than in the measured structure from which it began. The calculation leaves out thermal and zero-point expansion."]}, "run_times": {"this_property": ["Our DFT code, r²SCAN+rVV10 single point with density of states (60 atoms, 48 k-points, 336-point k-mesh for the density of states): 3.5 min on 16 vCPUs (Intel Xeon)."]}}